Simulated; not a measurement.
{"subject": "Diffusion of one Mg adatom on Cu(110)", "series": ["Adatoms on Cu(110), in which the adatom changes", "Mg adatoms on metals' fcc (110) faces, in which the substrate's metal changes"], "substrate": "The cell has Cu₈₄ and one adatom, in 10.07 × 10.68 Å at 90°, and is 23.1 Å high. It was cut from the fcc crystal (a = 3.561 Å in r²SCAN+rVV10), with close-packed rows along x, and its lowest 36 atoms are held. The clean slab was relaxed in each semilocal method, also from one random shake, which found nothing lower by over 0.02 eV. No other reconstruction was tried, whatever the real face does.", "method": {"r²SCAN+rVV10": "Plane-wave PAW in the DFT code, with a cutoff of 450 eV (the middle of a smooth one), 3 × 3 k-points centred on Γ, Gaussian smearing of 0.15 eV extrapolated to zero, and a dipole correction. Sites and saddles were run without spin, unless a test of each found a lower magnetic state. Each site and saddle is converged to 0.03 eV/Å on DFT's own forces, and each saddle's DFT curvature along its path is negative or nearly zero, unless a doubt says otherwise. Forces had an SCF tolerance of 1e-6 eV an atom, which is looser than the default. Each energy had the default, and the program's search for lower electronic states.", "PBEsol": "Converged in the same way at its own lattice constant (+0.1%), with a cutoff of 420 eV. Its points began at r²SCAN+rVV10's, and it had no search of its own for other sites or paths.", "RPBE": "Converged in the same way at its own lattice constant (+3.2%), with a cutoff of 420 eV. r²SCAN+rVV10's points didn't give its barriers, so it had a search of its own, from those paths.", "search": "The learned potential PET-MAD-S v1.6.0, corrected to this case's 18 r²SCAN+rVV10 points, proposed the structures. From 7 unlike places it found 1 site and traced 2 paths between sites, and 2 exchanges with one surface atom, of which DFT followed the lowest if it came within about 0.6 eV of the hops. Every energy here is DFT's, but which sites a saddle joins, and the stability of each point in other directions, rest on that corrected potential.", "left_out": "The energies have no zero-point or thermal part, and no spin–orbit coupling. The cell is neutral, and the surface has no defects but those named."}, "known_errors": ["Against 87 measured barriers on flat faces, mostly of metals, r²SCAN+rVV10's median error is 26% (0.08 eV), more often too high than too low, which misses our mark of 20%. Between cases that share an adatom or a substrate and differ by over 0.1 eV, it has the right order in 169 of 186 pairs, with a mean error of 47% of the mean difference. The measurements have errors too, and those of different laboratories sometimes differ severalfold. On the 67 that all three have, the median errors are 25% in r²SCAN+rVV10, 26% in PBEsol and 19% in RPBE.", "Against 26 measured adsorption energies of metal atoms, nearly all on metals, r²SCAN+rVV10's median error is 26% (0.53 eV; always guessing the measured median gives 15%), and it binds too strongly in 21. That misses our mark of 10%.", "A harder search from other starts, begun on another potential, was made for 24 random cases of this sort. It changed none of 31 barriers by over 0.03 eV, and 2 more had a value in only one of the searches. Rearranged structures are only met by chance, and it met one over 0.1 eV below the usual search's lowest in 1 of those cases. In one its lowest site was 1.6 eV (20%) higher.", "In 15 random cases on flat metals, two more layers with a finer k-mesh and more vacuum changed barriers by a mean of 0.01 eV (2% of their mean size) and at most 0.03 eV, and adsorption energies by a mean of 0.04 eV (1% or less of their mean size) and at most 0.14 eV. In 1 case the larger cell gave no barrier. In one more the two cells' lowest sites were unlike structures, 2.8 eV apart.", "In 11 random cases on flat metals, a wider cell changed barriers by a mean of 0.01 eV (3% of their mean size) and at most 0.07 eV, and adsorption energies by a mean of 0.04 eV (1% of their mean size) and at most 0.11 eV. In one more the two cells' lowest sites were unlike structures, 1.1 eV apart."], "meanings": "An adsorption energy is from the clean slab and the free atom, and is negative where the atom binds. A barrier for hopping is the highest saddle on the lowest route that was found from the adatom's lowest site to a copy of it, less that site's energy. A structure counts as rearranged, and not as a site, if an atom of the slab has left its place, or if the adatom lies over 2 Å below where it would touch the slab from above (by covalent radii). In an exchange the adatom takes a surface atom's place, and that atom becomes the adatom. Its barrier also counts from the lowest site.", "doubts": ["Some of these results are doubtful; see the notes after them."], "energies_eV": {"barrier for hopping, in the easiest direction": {"r²SCAN+rVV10": 0.126, "PBEsol": 0.136, "RPBE": 0.126}, "barrier for hopping, in any other direction": {"r²SCAN+rVV10": 0.863, "PBEsol": 0.871, "RPBE": 0.724}, "barrier for exchange with a surface atom": {"r²SCAN+rVV10": 0.326, "PBEsol": 0.331, "RPBE": 0.205}, "adsorption energy": {"r²SCAN+rVV10": -2.26, "PBEsol": -2.2, "RPBE": -1.57}}, "agreement_between_methods": ["The barrier for hopping spans 0.010 eV among these 3 methods, or 8% of their mean size.", "The adsorption energy spans 0.690 eV among these 3 methods, or 34% of their mean size.", "Of the easiest hop and exchange, the easiest hop is lower in r²SCAN+rVV10, PBEsol and RPBE.", "They agree on the sign of each energy that more than one of them gives."], "rates_per_second": {"about": "At 25, 100, 250 and 400 °C, for crossing one copy of that saddle from the site that its barrier counts from, by transition-state theory with no tunnelling or recrossing. Every method takes r²SCAN+rVV10's prefactors, which treat the adatom alone, on a held slab, as a quantum harmonic oscillator. The prefactors haven't been checked against measurements, and an error of 0.1 eV in a barrier changes a rate 49-fold at 25 °C and 5.6-fold at 400 °C.", "hopping, in the easiest direction": {"prefactor": "2.7e12, 2.7e12, 2.7e12, 2.7e12 (from vibrations of 3.2, 5.9 and 6.9 THz at the site, and 6.8 and 7.1 THz across the saddle)", "note": "The barrier is under 3 kT from 250 °C in r²SCAN+rVV10 and RPBE, and from 400 °C in PBEsol. The motion is then no longer by separate hops, and the rate is only a scale.", "r²SCAN+rVV10": "2.0e10, 5.3e10, 1.6e11, 3.0e11", "PBEsol": "1.3e10, 3.9e10, 1.3e11, 2.6e11", "RPBE": "2.0e10, 5.3e10, 1.6e11, 3.0e11", "fastest_over_slowest": "1.5, 1.4, 1.2, 1.2"}, "hopping, in any other direction": {"prefactor": "7.2e12, 7.1e12, 7.0e12, 6.9e12 (from vibrations of 3.2, 5.9 and 6.9 THz at the site, and 3.1 and 6.1 THz across the saddle)", "r²SCAN+rVV10": "1.9e-2, 1.6e1, 3.4e4, 2.4e6", "PBEsol": "1.4e-2, 1.2e1, 2.8e4, 2.1e6", "RPBE": "4.2e0, 1.2e3, 7.4e5, 2.6e7", "fastest_over_slowest": "3.1e2, 97, 26, 13"}, "exchange with a surface atom": {"prefactor": "2.7e12, 2.7e12, 2.7e12, 2.7e12 (assumed to be that for hopping in the easiest direction, so these rates may be tenfold off or more)", "r²SCAN+rVV10": "8.2e6, 1.1e8, 1.9e9, 9.7e9", "PBEsol": "6.7e6, 9.0e7, 1.7e9, 8.9e9", "RPBE": "9.1e8, 4.5e9, 2.8e10, 7.8e10", "fastest_over_slowest": "1.3e2, 50, 16, 8.8"}}, "routes_in_r²SCAN+rVV10": {"barrier for hopping, in the easiest direction": "The route runs along the close-packed rows. On the corrected potential the route has 1 move, of 2.5 Å, and advances by (-2.5, 0.0) Å.", "barrier for hopping, in any other direction": "The route runs across the close-packed rows. On the corrected potential the route has 1 move, of 3.6 Å, and advances by (0.0, 3.6) Å.", "barrier for exchange with a surface atom": "On the corrected potential the Cu atom that is pushed out ends 4.7 Å from where the adatom was, across the close-packed rows."}, "sites_and_saddles_in_r²SCAN+rVV10": {"lowest site": {"place": "a hollow of the trough", "nearest_neighbours_A": "1 Cu at 2.57, 4 Cu at 2.64", "height_over_the_clean_slab's_outermost_atom_A": 1.41, "most_displaced_atom_of_the_slab": "Cu, by 0.07 Å", "adatom's_Bader_charge_e": 1.25, "adatom's_Hirshfeld_moment_muB": 0.0, "change_in_the_work_function_eV": -0.45, "atoms_around_the_adatom_A": "Mg 0.00 0.00 0.00; Cu 0.00 0.00 -2.57; Cu -1.25 1.85 -1.40; Cu -1.25 -1.85 -1.40; Cu 1.25 1.85 -1.40; Cu 1.25 -1.85 -1.40; Cu 2.51 0.00 -2.50; Cu -2.51 0.00 -2.50"}, "saddle of the hop in the easiest direction": {"energy_over_the_lowest_site_eV": 0.126, "place": "a long bridge, in the trough", "nearest_neighbours_A": "2 Cu at 2.44, 1 Cu at 2.74, 1 Cu at 2.75", "height_over_the_clean_slab's_outermost_atom_A": 1.37, "most_displaced_atom_of_the_slab": "Cu, by 0.23 Å", "adatom's_Bader_charge_e": 1.26, "adatom's_Hirshfeld_moment_muB": 0.0, "change_in_the_work_function_eV": -0.46, "adatom's_rough_share_of_the_motion_along_the_path": 0.93, "atoms_around_the_adatom_A": "Mg 0.00 0.00 0.00; Cu 0.02 2.00 -1.40; Cu 0.02 -2.00 -1.40; Cu -1.23 0.00 -2.45; Cu 1.26 0.00 -2.44; Cu -2.46 -1.80 -1.33; Cu -2.46 1.80 -1.33; Cu 2.49 -1.80 -1.33; Cu 2.49 1.80 -1.33"}, "saddle of the hop in another direction": {"energy_over_the_lowest_site_eV": 0.863, "place": "a short bridge, on a row", "nearest_neighbours_A": "2 Cu at 2.54", "height_over_the_clean_slab's_outermost_atom_A": 2.21, "most_displaced_atom_of_the_slab": "Cu, by 0.02 Å", "adatom's_Bader_charge_e": 0.78, "adatom's_Hirshfeld_moment_muB": 0.0, "change_in_the_work_function_eV": -0.5, "adatom's_rough_share_of_the_motion_along_the_path": 0.98, "atoms_around_the_adatom_A": "Mg 0.00 0.00 0.00; Cu 1.26 0.00 -2.20; Cu -1.27 0.00 -2.20; Cu 0.00 -1.78 -3.35; Cu 0.00 1.79 -3.35; Cu 3.76 0.00 -2.19; Cu -3.77 0.00 -2.19; Cu 1.26 -3.56 -2.21; Cu -1.26 -3.56 -2.21; Cu 1.26 3.56 -2.21; Cu -1.26 3.56 -2.21"}, "saddle of the exchange": {"energy_over_the_lowest_site_eV": 0.326, "nearest_neighbours_A": "1 Cu at 2.54, 1 Cu at 2.57, 1 Cu at 2.59, 1 Cu at 2.70, 2 Cu at 2.81", "height_over_the_clean_slab's_outermost_atom_A": 0.92, "most_displaced_atom_of_the_slab": "Cu, by 1.73 Å, with its neighbours 1 Cu at 2.31, 1 Cu at 2.40, 1 Cu at 2.54, 1 Mg at 2.54, 1 Cu at 2.55 Å", "adatom's_Bader_charge_e": 1.38, "adatom's_Hirshfeld_moment_muB": 0.0, "change_in_the_work_function_eV": -0.25, "adatom's_rough_share_of_the_motion_along_the_path": 0.21, "atoms_around_the_adatom_A": "Mg 0.00 0.00 0.00; Cu -0.46 -2.50 -0.07; Cu 1.26 0.75 -2.11; Cu -1.31 0.75 -2.11; Cu -0.02 2.53 -0.94; Cu -2.43 -1.11 -0.88; Cu 2.46 -1.04 -0.89; Cu -0.03 -1.04 -3.32; Cu 2.49 2.49 -0.91; Cu 1.19 -2.81 -1.99; Cu -2.53 2.50 -0.91; Cu -1.31 -2.87 -2.19"}, "end of the exchange": {"nearest_neighbours_A": "3 Cu at 2.63, 1 Cu at 2.66, 1 Cu at 2.67, 1 Cu at 2.73, 1 Cu at 2.78, 1 Cu at 2.83", "height_over_the_clean_slab's_outermost_atom_A": 0.43, "most_displaced_atom_of_the_slab": "Cu, by 2.73 Å, with its neighbours 2 Cu at 2.34, 1 Cu at 2.39, 1 Cu at 2.56, 1 Mg at 2.66 Å", "place": "in the place of the atom that it pushed out", "adatom's_Bader_charge_e": 1.48, "adatom's_Hirshfeld_moment_muB": 0.0, "change_in_the_work_function_eV": -0.22, "atoms_around_the_adatom_A": "Mg 0.00 0.00 0.00; Cu 1.26 1.68 -1.58; Cu 2.59 -0.08 -0.46; Cu -2.60 0.00 -0.41; Cu -1.70 -1.93 0.68; Cu -1.29 1.71 -1.60; Cu 1.26 -1.85 -1.56; Cu -1.28 -1.85 -1.62; Cu -0.02 -0.08 -2.83; Cu -0.02 3.44 -0.44; Cu -0.07 -3.60 -0.38; Cu 2.51 -0.09 -2.88; Cu -2.54 -0.08 -2.87"}}, "in_the_other_searches": {"RPBE": {"lowest site": {"place": "a hollow of the trough", "nearest_neighbours_A": "1 Cu at 2.63, 4 Cu at 2.70", "size_of_the_adatom's_moment_muB": 0.0}, "saddle of the easiest hop": {"place": "a long bridge, in the trough", "nearest_neighbours_A": "2 Cu at 2.50, 2 Cu at 2.81", "size_of_the_adatom's_moment_muB": 0.0}}}, "clean_surface": {"work_function_eV": {"r²SCAN+rVV10": 4.44, "PBEsol": 4.48, "RPBE": 4.18}, "top_layer's_d_band_centre_from_the_Fermi_level_eV": {"r²SCAN+rVV10": {"Cu": -2.43}}}, "free_atom": {"moment_muB": {"r²SCAN+rVV10": 0.0, "PBEsol": 0.0, "RPBE": 0.0}}, "notes_on_the_results": {"doubts": ["The separate search in RPBE gave a lower barrier for exchange with a surface atom. Its saddle isn't quite r²SCAN+rVV10's, so the difference may be a missed path's, and not the functional's."]}, "run_times": ["r²SCAN+rVV10 relaxation of a bulk metal in the DFT code (1 atoms): 8 s on 8 vCPUs (AMD EPYC).", "r²SCAN+rVV10 relaxation of a clean slab (84 atoms): 425 s on 16 vCPUs (AMD EPYC).", "search for sites and paths on the learned potential PET-MAD-S v1.6.0 (85 atoms): 185 s on 8 vCPUs (AMD EPYC).", "r²SCAN+rVV10 single points that steer the search in the DFT code, 2 runs (85 atoms): 16 to 17 s each on one H100.", "search for sites and paths on the learned potential PET-MAD-S v1.6.0, corrected to the DFT points so far, 6 runs (85 atoms): 194 to 468 s each on 8 vCPUs (AMD EPYC, Intel Xeon).", "r²SCAN+rVV10 points that settle a minimum, and its search for lower states, in the DFT code, 2 runs (85 atoms): 38 to 40 s each on one H100.", "r²SCAN+rVV10 points that settle a saddle, and its search for lower states, in the DFT code, 4 runs (85 atoms): 44 to 109 s each on one H100.", "r²SCAN+rVV10 single point of a clean slab, with the search for lower states, in the DFT code (84 atoms): 434 s on 16 vCPUs (AMD EPYC).", "r²SCAN+rVV10 states of a free atom in the DFT code (1 atoms): 36 s on 8 vCPUs (AMD EPYC).", "r²SCAN+rVV10 single points for the adatom's vibrations in the DFT code, 3 runs (85 atoms): 21 to 24 s each on one H100.", "PBEsol relaxation of a bulk metal in the DFT code (1 atoms): 7 s on 8 vCPUs (AMD EPYC).", "PBEsol relaxation of a clean slab, 2 runs (84 atoms): 30 to 245 s each on 16 vCPUs (AMD EPYC).", "PBEsol single point of a clean slab, with the search for lower states, in the DFT code (84 atoms): 241 s on 16 vCPUs (AMD EPYC).", "PBEsol states of a free atom in the DFT code (1 atoms): 6 s on 8 vCPUs (AMD EPYC).", "PBEsol points that settle a minimum, and its search for lower states, in the DFT code (85 atoms): 41 s on one H100.", "PBEsol points that settle a saddle, and its search for lower states, in the DFT code, 4 runs (85 atoms): 29 to 31 s each on one H100.", "RPBE relaxation of a bulk metal in the DFT code (1 atoms): 6 s on 8 vCPUs (AMD EPYC).", "RPBE relaxation of a clean slab, 2 runs (84 atoms): 29 to 254 s each on 16 vCPUs (AMD EPYC).", "RPBE single point of a clean slab, with the search for lower states, in the DFT code (84 atoms): 245 s on 16 vCPUs (AMD EPYC).", "RPBE states of a free atom in the DFT code (1 atoms): 7 s on 8 vCPUs (AMD EPYC).", "RPBE points that settle a minimum, and its search for lower states, in the DFT code, 2 runs (85 atoms): 31 to 36 s each on one H100.", "RPBE points that settle a saddle, and its search for lower states, in the DFT code, 4 runs (85 atoms): 31 to 37 s each on one H100.", "RPBE single points that steer the search in the DFT code (85 atoms): 17 s on one H100."]}